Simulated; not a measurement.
{"material": "amorphous SiO₂/largely crystalline HfO₂ with an oxide layer of 75% Al and 25% La", "family": "dipole layers between amorphous silica and largely crystalline hafnia", "design": {"dopant": "Al", "codopant": "La", "share": 25}, "added_cations_1e14_per_cm2": {"Al": 5.44, "La": 1.81}, "method": "Learned potentials made this structure. NEP89 quenched the two films, and PET-MAD relaxed them, and then, with every mass set to 25 u, melted the middle of the stack at 5000 K, held it at 3200 K for 4.5 ps, cooled it to 1400 K in 9 ps and then to 100 K, and relaxed it. r²SCAN at 500 eV (PAW, Γ point, dipole correction) then relaxed it for up to 12 steps, towards 0.12 eV/Å. Atoms tagged 0 stayed where the potentials put them, and those tagged 2 moved as one body. The undoped stacks' and crystalline oxides' values were calculated beforehand in the DFT code, with the same PAW files. A threshold shift is the vacuum step of a blank, which is the same stack with a layer of HfO₂, less this stack's.", "check_against_measurements": "This method missed its check: for six elements, differences between mean shifts were 0.32 V off, where 0.25 was allowed and predicting no change gives 0.44. That supports a large change's direction, and not its size. The other quantities are unchecked. Measured with Al alone, in other stacks: +40 mV for each 10¹⁴/cm² (Suarez-Segovia et al., IEEE Electron Device Letters), and +0.12 V for 0.56 nm of its oxide (Zheng et al., IEEE Transactions on Electron Devices, 2022).", "limits": "There is no silicon channel, gate metal or fixed charge, and the layer was put at the interface by hand. The potentials have no explicit long-range electrostatics. PET-MAD's energies favour large dipoles more than r²SCAN's do, so it probably exaggerates differences between layers. The slab's free faces can set its gap. The melt's height is fixed by an assumed volume for each oxide, which the added thickness mostly repeats.", "note": "This is one small glass. Its step scatters from glass to glass by 0.6 to 1.2 V, depending on the layer, so only the mean of many is a prediction. A state's shares are as the DFT code divides it among the atoms, and another division would give other shares.", "zero_of_the_shifts": "The blank only adds HfO₂ to HfO₂, which should shift nothing, yet its vacuum step lies 0.26 ± 0.05 V from that of the stack with no layer, for an unknown cause. So the zero of these shifts is unsure by about that much, and those from the blank were mostly more negative than the measured ones. This layer's mean shift is negative from the blank and positive from the stack with no layer, so the calculation doesn't show which way it moves a threshold.", "threshold_shift_of_all_cells_V": {"mean": -0.22, "standard_error": 0.081, "cells": 126, "mean_from_the_stack_with_no_layer": 0.052}, "r2SCAN": {"vacuum_step_hafnia_less_silica_eV": -1.109, "slab_gap_eV": 4.103, "highest_filled_state_shares": {"Si": 0.0, "O": 0.94, "Hf": 0.01, "Al": 0.04, "La": 0.0}, "lowest_empty_state_shares": {"Si": 0.01, "O": 0.21, "Hf": 0.23, "Al": 0.0, "La": 0.55}, "threshold_shift_V": 0.148, "largest_force_left_eV_per_angstrom": 0.106, "dopants": {"Al": {"effective_coordination_number": 4.05, "oxygen_bond_angstrom": 1.776, "share_of_its_oxygens_on_Si": 0.24, "share_of_its_oxygens_on_Hf": 0.71}, "La": {"effective_coordination_number": 4.2, "oxygen_bond_angstrom": 2.381, "share_of_its_oxygens_on_Si": 0.5, "share_of_its_oxygens_on_Hf": 0.8}}, "Si_O_Si_bridges": 42, "oxygens_on_one_Si": 12, "O_O_bonds": 0}, "structure_from_the_learned_potentials": {"cell_angstrom": [10.5, 10.5, 29.0], "elements": "Si O Si O O Si Si O Si O O O O Si O Si O O O O Si O Si O O Si Si Si O O O O Si O O Si O O O Si O O O Si O Si O O O O O O O Si Si O O O O O O O Si Si Si O Si O O Si O O Hf Hf Hf Hf Hf O O O Hf Hf O Hf Hf O O O O O O Hf O O O O O O Hf Hf O Hf O O O O O O Hf O O O Hf O Hf O Hf Hf O O O O O Hf O Hf O O O O O Hf Hf O Hf Hf O O O O O O O O O O O Al Al Al O O O O Al La O La O Al O O Al O", "tags": "11110010100100000000010111100001010100101010001010110011000111111111001122212222211122112112121211111212111212122212112122121212122112212111212211111111111111111111", "positions_angstrom": [[7.105, 4.762, 9.225], [4.099, 3.02, 11.836], [0.998, 0.375, 12.837], [8.31, 5.779, 16.081], [0.617, 8.298, 5.872], [5.634, 7.336, 8.552], [5.396, 3.972, 11.577], [6.863, 6.361, 9.002], [9.437, 9.68, 10.842], [8.092, 10.269, 7.948], [0.619, 5.64, 6.007], [4.894, 7.981, 9.839], [3.835, 1.949, 5.381], [0.667, 4.243, 6.837], [4.625, 6.351, 7.726], [8.202, 0.136, 6.353], [4.425, 3.103, 7.623], [7.179, 9.641, 5.542], [0.771, 4.534, 8.436], [8.822, 2.155, 8.582], [4.677, 1.736, 8.461], [5.848, 4.05, 9.987], [8.435, 2.931, 7.215], [2.369, 8.821, 9.786], [8.744, 6.24, 12.254], [6.052, 2.276, 16.372], [2.932, 2.22, 11.055], [1.352, 7.004, 6.468], [7.817, 1.752, 6.23], [5.42, 7.312, 5.38], [9.778, 3.491, 6.515], [10.158, 8.595, 9.843], [3.579, 0.453, 6.024], [9.681, 3.851, 12.641], [2.006, 3.444, 6.405], [3.667, 8.543, 10.75], [9.753, 10.49, 5.873], [1.272, 7.04, 8.101], [4.097, 9.737, 11.732], [5.799, 8.831, 5.946], [3.754, 1.628, 9.798], [2.869, 7.014, 5.919], [2.188, 1.325, 12.196], [7.788, 0.97, 8.996], [6.238, 1.427, 8.785], [0.658, 9.84, 6.369], [8.352, 4.543, 10.249], [2.009, 0.063, 5.815], [2.745, 5.424, 10.212], [0.725, 9.852, 7.978], [8.31, 0.311, 10.384], [8.634, 8.864, 11.936], [3.978, 0.544, 7.602], [3.627, 3.347, 6.227], [3.23, 5.828, 11.737], [10.452, 1.048, 13.931], [5.976, 8.555, 7.539], [4.214, 4.76, 5.628], [7.401, 4.099, 7.738], [6.68, 7.656, 13.034], [3.175, 7.43, 11.841], [1.686, 3.103, 10.475], [9.32, 4.974, 11.472], [1.375, 4.599, 9.924], [8.258, 7.638, 12.887], [6.625, 3.456, 12.468], [1.025, 8.528, 8.938], [0.241, 5.336, 10.808], [4.566, 9.791, 5.463], [4.319, 6.324, 6.123], [0.12, 0.017, 11.534], [4.793, 5.438, 11.938], [6.84, 4.375, 22.088], [9.427, 2.622, 23.187], [4.177, 9.624, 23.18], [0.96, 4.152, 13.857], [9.429, 9.621, 23.184], [8.28, 0.875, 23.612], [5.43, 6.123, 21.604], [2.709, 6.124, 21.799], [1.593, 4.375, 22.091], [3.272, 5.875, 19.571], [6.113, 5.768, 17.697], [0.163, 6.275, 19.032], [9.426, 6.12, 23.186], [5.471, 4.378, 23.563], [6.484, 9.812, 17.819], [1.111, 7.854, 20.01], [0.22, 7.877, 23.553], [1.381, 9.579, 18.133], [8.741, 6.443, 19.101], [1.593, 7.875, 22.083], [1.279, 0.81, 19.919], [8.279, 4.375, 23.615], [4.244, 4.206, 19.344], [0.22, 4.37, 23.561], [9.265, 9.71, 19.251], [1.994, 2.549, 18.098], [8.099, 0.434, 18.415], [2.626, 0.655, 18.227], [9.738, 1.706, 17.996], [6.842, 7.87, 22.085], [10.22, 4.421, 18.031], [2.706, 2.627, 21.803], [1.898, 0.739, 16.187], [0.511, 5.332, 15.295], [6.872, 0.898, 19.99], [0.182, 2.617, 21.605], [5.475, 2.644, 19.528], [7.961, 6.121, 21.793], [4.279, 0.843, 19.414], [5.427, 2.633, 21.603], [6.843, 0.875, 22.085], [2.706, 9.625, 21.791], [10.415, 1.152, 16.046], [5.469, 0.876, 23.552], [5.393, 9.88, 15.956], [5.229, 9.36, 19.411], [8.28, 7.868, 23.612], [1.44, 4.639, 19.986], [7.956, 2.626, 21.798], [3.03, 7.878, 23.61], [4.327, 8.547, 14.587], [4.177, 2.626, 23.189], [4.129, 7.679, 19.414], [1.591, 0.874, 22.085], [9.169, 10.094, 16.379], [3.03, 0.873, 23.61], [4.439, 2.044, 16.544], [0.179, 9.626, 21.599], [5.47, 7.875, 23.556], [8.718, 7.973, 16.147], [6.887, 6.098, 19.397], [3.029, 4.378, 23.62], [4.178, 6.125, 23.189], [0.501, 2.867, 19.207], [5.429, 9.62, 21.596], [6.657, 2.272, 17.875], [1.818, 9.69, 13.572], [6.837, 4.176, 20.025], [0.186, 6.12, 21.606], [5.401, 5.881, 15.007], [0.22, 0.87, 23.559], [7.953, 9.622, 21.803], [9.105, 7.887, 14.28], [2.18, 2.892, 14.627], [6.635, 3.553, 15.59], [3.174, 1.692, 15.309], [9.733, 4.68, 16.327], [3.579, 9.714, 13.402], [3.957, 9.631, 17.356], [9.633, 3.023, 15.517], [6.667, 8.031, 19.997], [2.136, 6.233, 18.021], [0.444, 9.565, 19.707], [8.031, 2.407, 13.732], [6.679, 8.322, 15.686], [2.072, 8.001, 16.629], [6.666, 1.0, 15.538], [6.56, 5.275, 16.091], [10.356, 7.401, 17.219], [4.176, 0.506, 14.478], [5.681, 7.409, 14.394], [2.23, 5.192, 12.822]]}, "structure_after_r2SCAN": {"cell_angstrom": [10.5, 10.5, 29.0], "elements": "Si O Si O O Si Si O Si O O O O Si O Si O O O O Si O Si O O Si Si Si O O O O Si O O Si O O O Si O O O Si O Si O O O O O O O Si Si O O O O O O O Si Si Si O Si O O Si O O Hf Hf Hf Hf Hf O O O Hf Hf O Hf Hf O O O O O O Hf O O O O O O Hf Hf O Hf O O O O O O Hf O O O Hf O Hf O Hf Hf O O O O O Hf O Hf O O O O O Hf Hf O Hf Hf O O O O O O O O O O O Al Al Al O O O O Al La O La O Al O O Al O", "tags": "11110010100100000000010111100001010100101010001010110011000111111111001122212222211122112112121211111212111212122212112122121212122112212111212211111111111111111111", "positions_angstrom": [[7.109, 4.767, 9.212], [4.106, 3.06, 11.819], [1.0, 0.383, 12.769], [8.281, 5.822, 15.955], [0.617, 8.298, 5.872], [5.634, 7.336, 8.552], [5.399, 4.012, 11.544], [6.863, 6.361, 9.002], [9.458, 9.687, 10.798], [8.092, 10.269, 7.948], [0.619, 5.64, 6.007], [4.899, 7.996, 9.824], [3.835, 1.949, 5.381], [0.667, 4.243, 6.837], [4.625, 6.351, 7.726], [8.202, 0.136, 6.353], [4.425, 3.103, 7.623], [7.179, 9.641, 5.542], [0.771, 4.534, 8.436], [8.822, 2.155, 8.582], [4.677, 1.736, 8.461], [5.847, 4.056, 9.956], [8.435, 2.931, 7.215], [2.372, 8.835, 9.752], [8.781, 6.269, 12.191], [6.047, 2.32, 16.24], [2.946, 2.247, 11.043], [1.352, 7.004, 6.468], [7.817, 1.752, 6.23], [5.42, 7.312, 5.38], [9.778, 3.491, 6.515], [10.155, 8.573, 9.82], [3.579, 0.453, 6.024], [9.705, 3.871, 12.556], [2.006, 3.444, 6.405], [3.669, 8.576, 10.709], [9.753, 10.49, 5.873], [1.272, 7.04, 8.101], [4.098, 9.787, 11.664], [5.799, 8.831, 5.946], [3.762, 1.635, 9.796], [2.869, 7.014, 5.919], [2.205, 1.34, 12.171], [7.788, 0.97, 8.996], [6.238, 1.427, 8.785], [0.658, 9.84, 6.369], [8.378, 4.554, 10.202], [2.009, 0.063, 5.815], [2.77, 5.462, 10.174], [0.725, 9.852, 7.978], [8.324, 0.32, 10.372], [8.66, 8.902, 11.909], [3.978, 0.544, 7.602], [3.627, 3.347, 6.227], [3.247, 5.874, 11.696], [10.452, 1.062, 13.844], [5.976, 8.555, 7.539], [4.214, 4.76, 5.628], [7.401, 4.099, 7.738], [6.701, 7.663, 12.942], [3.184, 7.475, 11.813], [1.711, 3.144, 10.474], [9.348, 5.005, 11.409], [1.401, 4.632, 9.905], [8.281, 7.655, 12.826], [6.644, 3.507, 12.405], [1.025, 8.524, 8.925], [0.27, 5.394, 10.767], [4.566, 9.791, 5.463], [4.319, 6.324, 6.123], [0.162, 0.032, 11.441], [4.809, 5.484, 11.89], [6.755, 4.39, 21.926], [9.343, 2.637, 23.024], [4.092, 9.639, 23.017], [0.959, 4.203, 13.79], [9.345, 9.637, 23.022], [8.196, 0.89, 23.45], [5.346, 6.138, 21.441], [2.625, 6.139, 21.636], [1.509, 4.39, 21.928], [3.223, 5.912, 19.426], [6.052, 5.791, 17.553], [0.122, 6.302, 18.867], [9.342, 6.136, 23.023], [5.386, 4.393, 23.4], [6.451, 9.838, 17.672], [1.053, 7.885, 19.844], [0.136, 7.892, 23.39], [1.317, 9.616, 17.96], [8.692, 6.452, 18.916], [1.509, 7.89, 21.92], [1.22, 0.82, 19.768], [8.195, 4.39, 23.452], [4.192, 4.239, 19.206], [0.136, 4.385, 23.398], [9.207, 9.722, 19.076], [1.935, 2.559, 17.946], [8.056, 0.473, 18.267], [2.576, 0.668, 18.093], [9.691, 1.745, 17.861], [6.758, 7.885, 21.922], [10.187, 4.452, 17.877], [2.622, 2.642, 21.64], [1.895, 0.777, 16.055], [0.493, 5.414, 15.187], [6.823, 0.911, 19.833], [0.098, 2.632, 21.442], [5.415, 2.674, 19.365], [7.876, 6.136, 21.63], [4.234, 0.872, 19.266], [5.343, 2.648, 21.441], [6.759, 0.89, 21.922], [2.622, 9.641, 21.629], [10.417, 1.195, 15.948], [5.385, 0.891, 23.389], [5.38, 9.898, 15.841], [5.178, 9.388, 19.261], [8.196, 7.883, 23.45], [1.393, 4.67, 19.821], [7.871, 2.642, 21.635], [2.946, 7.894, 23.447], [4.315, 8.556, 14.474], [4.093, 2.641, 23.026], [4.059, 7.729, 19.282], [1.506, 0.89, 21.922], [9.141, 10.147, 16.227], [2.945, 0.888, 23.448], [4.433, 2.131, 16.42], [0.094, 9.641, 21.436], [5.386, 7.89, 23.393], [8.683, 8.033, 16.063], [6.85, 6.11, 19.244], [2.945, 4.393, 23.457], [4.094, 6.14, 23.026], [0.453, 2.904, 19.055], [5.345, 9.636, 21.434], [6.646, 2.309, 17.741], [1.803, 9.68, 13.494], [6.78, 4.189, 19.866], [0.101, 6.135, 21.443], [5.391, 5.881, 14.851], [0.136, 0.885, 23.396], [7.868, 9.637, 21.64], [9.116, 7.917, 14.216], [2.18, 2.957, 14.551], [6.664, 3.584, 15.468], [3.17, 1.746, 15.207], [9.707, 4.741, 16.188], [3.56, 9.738, 13.324], [3.921, 9.65, 17.218], [9.669, 3.081, 15.384], [6.606, 8.041, 19.83], [2.116, 6.267, 17.855], [0.382, 9.586, 19.54], [8.049, 2.425, 13.64], [6.655, 8.328, 15.571], [2.049, 8.018, 16.439], [6.639, 1.029, 15.418], [6.546, 5.308, 15.956], [10.326, 7.435, 17.09], [4.146, 0.529, 14.393], [5.673, 7.422, 14.277], [2.25, 5.248, 12.783]]}, "run_times": ["melt and quench of 2 cells with the learned potential PET-MAD, 64 runs (164 atoms): 3,128 to 5,920 s each on 4 vCPUs (AMD EPYC).", "r²SCAN relaxation, 128 runs (164 atoms): 128 to 1,549 s each on 16 vCPUs (AMD EPYC, Intel Xeon).", "HSE06 single point, 4 runs (164 atoms): 584 to 747 s each on 16 vCPUs (Intel Xeon)."]}